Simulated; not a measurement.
{"material": "amorphous Ti₀.₇Ca₀.₃O₁.₇ on 4H-SiC", "family": "amorphous insulators on GaN and silicon carbide", "design": {"channel": "4H-SiC", "host": "Ti", "guest": "Ca", "share": 0.3, "nitrogen": 0}, "what": "one cell of amorphous Ti₀.₇Ca₀.₃O₁.₇", "formula": "Ca12Ti28O68", "method": "Quenched from the melt with the learned potential PET-MAD, which also gave the vibrations, and relaxed with its cell in r²SCAN (our DFT code). The gap with vibrations is from one snapshot, so its difference from the gap at rest is noisy. A gap is at Γ. It passes over one filled level for every 20 anions, and up to as many empty ones that are spread over fewer than ten atoms. The number of empty levels that are passed over is 2 in r²SCAN, 1 in HSE06, and in dielectric-dependent PBE0 1 at rest and 0 in the snapshot. So those four gaps may not all end on the same level. With no empty level passed over in each, and the same filled ones, the gaps would be 3.43, 4.65, 5.29 and 5.00 eV. Our DFT code is version 0.2.0, and VASP is version 6.6.1, in our patched build r10. PET-MAD gives forces in two ways, as the gradient of its energy and by a quicker direct prediction, which needn't agree with it. This cell was quenched with the gradient, and the glasses in the method's own check against measurements with the direct forces. The optical permittivity is from r²SCAN in VASP.", "check_against_measurements": {"summary": "Barriers for holes were compared with 18 photoemission values from three groups, mostly of simple oxides on GaN. A change of insulator within one group's values was 0.63 eV off, against 1.03 eV for predicting no change, but among the metal oxides alone it was hardly better than predicting no change. Barriers for electrons failed the same check (1.6 eV off, no better than no change), and oxynitrides, the interface's own dipole and the other properties are unchecked.", "properties": {"barrier for holes": {"bar": "missed, with an error in a change of 0.63 eV, where 0.5 was allowed and predicting no change gives 1.03", "least_change_taken_as_resolved": "0.65 eV"}}, "failed": {"barrier for electrons": "an error in a change of 1.63 eV, against a bar of 0.50 and 1.60 for predicting no change"}}, "known_limit": "Against 12 measured cases on GaN and SiC, ten of this method's conduction edges were within about 0.8 eV, as often high as low. MgO's was about 3 eV too low, and that of an oxide of Al and Ti 1.5 eV too high. So a change in the barrier for electrons between insulators was no better than predicting none.", "caveats": ["By our own rule, a cell is partly crystallised if its cations' strongest Bragg peak is over half a perfect crystal's. Glassy ones have 0.15 to 0.4 of it, and some lie between.", "The hybrid's gaps of these glasses can miss those of real films by about 2 eV either way. Silica's is 9.9 eV against a measured 8.9 (Afanas'ev and Stesmans, 2000), and MgO's barriers on GaN are 2.3 eV for holes and 0.1 for electrons, against a measured 1.2 and 2.8 (Supardan and colleagues, 2019)."], "quench_ps": 14.7, "partly_crystallised": false, "density_g_cm3": 3.28, "optical_permittivity_zz": 4.234, "gap_ev": {"r2scan": 3.603, "hse06": 4.746, "dielectric_dependent_pbe0": 5.378, "dielectric_dependent_pbe0_with_vibrations": 4.998}, "cations": {"Ca": {"anions_around": 6.167, "median_bond_angstrom": 2.384}, "Ti": {"anions_around": 5.25, "median_bond_angstrom": 1.913}}, "largest_force_left_ev_angstrom": 0.045, "structure_from_learned_potential": {"lattice_angstrom": [[11.375, 0.0, 0.0], [0.0, 11.375, 0.0], [0.0, 0.0, 11.375]], "sites_fractional": [["Ti", 0.5788, 0.6682, 0.564], ["Ca", 0.2614, 0.2589, 0.4658], ["Ti", 0.2667, 0.4097, 0.2367], ["O", 0.4777, 0.0696, 0.0413], ["Ca", 0.9184, 0.7344, 0.9779], ["O", 0.5147, 0.3271, 0.7546], ["Ca", 0.3139, 0.3344, 0.7773], ["Ti", 0.4989, 0.9362, 0.7379], ["O", 0.0745, 0.7709, 0.742], ["O", 0.8071, 0.16, 0.9589], ["O", 0.8856, 0.927, 0.0151], ["Ti", 0.8345, 0.5405, 0.6233], ["O", 0.5853, 0.5895, 0.7332], ["O", 0.9715, 0.4642, 0.7261], ["O", 0.301, 0.1771, 0.6575], ["O", 0.2645, 0.7471, 0.8783], ["Ti", 0.0325, 0.3722, 0.5675], ["O", 0.0721, 0.8021, 0.1164], ["Ca", 0.0504, 0.1789, 0.2504], ["Ti", 0.6995, 0.2185, 0.3153], ["Ca", 0.4362, 0.7208, 0.2763], ["Ti", 0.9991, 0.0898, 0.6871], ["O", 0.8463, 0.1537, 0.2998], ["O", 0.2915, 0.9035, 0.0541], ["Ti", 0.6415, 0.6677, 0.0771], ["O", 0.6075, 0.2573, 0.0028], ["O", 0.1382, 0.3874, 0.8679], ["Ca", 0.9924, 0.4687, 0.3207], ["Ti", 0.138, 0.9457, 0.083], ["O", 0.7676, 0.8981, 0.4887], ["O", 0.1663, 0.0081, 0.2397], ["O", 0.7184, 0.7287, 0.9246], ["O", 0.5134, 0.6459, 0.9635], ["O", 0.2846, 0.0688, 0.4481], ["O", 0.581, 0.1436, 0.2459], ["Ti", 0.4824, 0.4149, 0.3988], ["O", 0.7601, 0.3289, 0.172], ["Ti", 0.1046, 0.425, 0.0346], ["O", 0.5833, 0.8067, 0.6822], ["Ti", 0.9451, 0.0598, 0.9412], ["Ti", 0.7966, 0.9146, 0.1565], ["O", 0.9645, 0.2545, 0.657], ["O", 0.9915, 0.7428, 0.4437], ["O", 0.0596, 0.3028, 0.428], ["O", 0.5853, 0.0622, 0.8023], ["Ti", 0.3773, 0.7787, 0.9904], ["Ti", 0.2933, 0.0328, 0.6091], ["O", 0.6013, 0.6162, 0.2331], ["O", 0.2066, 0.875, 0.4901], ["O", 0.3308, 0.524, 0.7203], ["O", 0.0422, 0.0904, 0.0682], ["Ti", 0.7054, 0.4832, 0.2297], ["O", 0.782, 0.7559, 0.1406], ["O", 0.1383, 0.0051, 0.6835], ["O", 0.2045, 0.6373, 0.5496], ["O", 0.2314, 0.7761, 0.2953], ["O", 0.9522, 0.0427, 0.5317], ["O", 0.7222, 0.6278, 0.5161], ["O", 0.5244, 0.761, 0.4533], ["O", 0.3213, 0.6677, 0.1053], ["O", 0.4217, 0.9398, 0.2916], ["Ti", 0.3055, 0.5195, 0.5673], ["O", 0.4712, 0.0189, 0.5972], ["O", 0.9418, 0.3627, 0.9757], ["Ti", 0.1449, 0.7392, 0.4367], ["Ti", 0.1718, 0.6741, 0.1526], ["Ti", 0.6283, 0.4322, 0.7643], ["O", 0.4749, 0.5397, 0.5159], ["O", 0.6455, 0.3809, 0.3567], ["O", 0.1896, 0.3949, 0.6074], ["O", 0.2644, 0.4121, 0.0686], ["O", 0.8893, 0.9314, 0.2864], ["O", 0.0812, 0.5861, 0.0287], ["Ca", 0.7983, 0.7398, 0.3577], ["Ti", 0.9917, 0.3342, 0.8235], ["Ti", 0.2666, 0.9455, 0.3438], ["Ti", 0.8377, 0.0249, 0.4226], ["O", 0.9445, 0.4967, 0.509], ["O", 0.8283, 0.553, 0.2817], ["O", 0.7228, 0.4147, 0.6395], ["O", 0.4906, 0.8486, 0.8811], ["O", 0.2647, 0.2572, 0.2588], ["O", 0.03, 0.1705, 0.8397], ["O", 0.8489, 0.6648, 0.7093], ["O", 0.0999, 0.943, 0.9175], ["O", 0.3332, 0.9203, 0.7336], ["Ti", 0.1777, 0.8709, 0.7976], ["Ca", 0.447, 0.2434, 0.1373], ["Ca", 0.5737, 0.1954, 0.6172], ["Ti", 0.5383, 0.9654, 0.165], ["O", 0.71, 0.525, 0.0653], ["O", 0.9077, 0.9955, 0.7721], ["O", 0.7405, 0.3965, 0.8718], ["O", 0.4374, 0.4178, 0.2367], ["O", 0.4641, 0.2844, 0.4745], ["O", 0.6974, 0.1279, 0.4596], ["Ca", 0.9144, 0.8329, 0.6242], ["Ca", 0.149, 0.5895, 0.7818], ["O", 0.1584, 0.5634, 0.2666], ["O", 0.0722, 0.3648, 0.1767], ["Ca", 0.574, 0.9538, 0.4407], ["Ti", 0.7692, 0.3148, 0.0071], ["Ti", 0.6154, 0.1024, 0.9596], ["Ti", 0.5914, 0.7173, 0.8377], ["O", 0.5156, 0.8127, 0.1127], ["O", 0.6777, 0.9942, 0.0629], ["O", 0.6608, 0.9185, 0.2644], ["O", 0.3056, 0.4456, 0.4073]]}, "structure_after_r2scan": {"lattice_angstrom": [[10.987, -0.145, -0.203], [-0.145, 11.815, -0.204], [-0.203, -0.204, 11.356]], "sites_fractional": [["Ti", 0.5979, 0.6691, 0.5716], ["Ca", 0.2807, 0.251, 0.4561], ["Ti", 0.2595, 0.4014, 0.2387], ["O", 0.4696, 0.0661, 0.0426], ["Ca", 0.8993, 0.7019, 0.9923], ["O", 0.5235, 0.3373, 0.7364], ["Ca", 0.3242, 0.3392, 0.7674], ["Ti", 0.4939, 0.9331, 0.7449], ["O", 0.1081, 0.7838, 0.6741], ["O", 0.8019, 0.1476, 0.9547], ["O", 0.888, 0.9251, 0.021], ["Ti", 0.8733, 0.54, 0.6395], ["O", 0.5964, 0.5942, 0.7373], ["O", 0.0032, 0.4536, 0.7181], ["O", 0.3291, 0.1771, 0.6446], ["O", 0.2524, 0.7513, 0.8684], ["Ti", 0.0469, 0.3658, 0.5556], ["O", 0.057, 0.7843, 0.117], ["Ca", 0.0573, 0.1594, 0.246], ["Ti", 0.657, 0.2188, 0.3528], ["Ca", 0.4283, 0.7236, 0.2807], ["Ti", 0.9916, 0.0888, 0.677], ["O", 0.8074, 0.1837, 0.3165], ["O", 0.2746, 0.9043, 0.0445], ["Ti", 0.6314, 0.6899, 0.0853], ["O", 0.6064, 0.2481, 0.0088], ["O", 0.1577, 0.3667, 0.873], ["Ca", 0.9668, 0.4346, 0.3049], ["Ti", 0.1113, 0.9305, 0.0757], ["O", 0.7772, 0.9059, 0.4863], ["O", 0.1564, 0.9826, 0.2326], ["O", 0.7069, 0.7497, 0.9277], ["O", 0.4994, 0.6541, 0.9681], ["O", 0.2528, 0.0672, 0.4428], ["O", 0.55, 0.1422, 0.2513], ["Ti", 0.4968, 0.4194, 0.3893], ["O", 0.7937, 0.3706, 0.1434], ["Ti", 0.105, 0.4176, 0.0322], ["O", 0.5738, 0.8013, 0.6829], ["Ti", 0.9358, 0.0484, 0.9266], ["Ti", 0.7993, 0.9278, 0.1595], ["O", 0.9842, 0.2517, 0.6489], ["O", 0.9876, 0.7608, 0.4631], ["O", 0.065, 0.2972, 0.4149], ["O", 0.579, 0.0605, 0.8049], ["Ti", 0.3647, 0.7867, 0.9982], ["Ti", 0.2885, 0.0327, 0.6026], ["O", 0.5864, 0.6143, 0.2203], ["O", 0.2494, 0.8772, 0.5102], ["O", 0.3366, 0.5277, 0.7203], ["O", 0.0497, 0.079, 0.0542], ["Ti", 0.7106, 0.5, 0.2089], ["O", 0.7723, 0.7761, 0.1637], ["O", 0.1331, 0.014, 0.6755], ["O", 0.2056, 0.6185, 0.5422], ["O", 0.2096, 0.7638, 0.3239], ["O", 0.948, 0.0708, 0.5166], ["O", 0.7589, 0.6515, 0.556], ["O", 0.565, 0.7438, 0.4413], ["O", 0.3036, 0.682, 0.1122], ["O", 0.4146, 0.9294, 0.3028], ["Ti", 0.3177, 0.5146, 0.5658], ["O", 0.4632, 0.9993, 0.5968], ["O", 0.94, 0.3542, 0.9483], ["Ti", 0.1443, 0.7526, 0.4868], ["Ti", 0.1546, 0.664, 0.1681], ["Ti", 0.6373, 0.4435, 0.7621], ["O", 0.4925, 0.5404, 0.5165], ["O", 0.6553, 0.3894, 0.3326], ["O", 0.2117, 0.3825, 0.5975], ["O", 0.2695, 0.4079, 0.0733], ["O", 0.9037, 0.9822, 0.2772], ["O", 0.0702, 0.5713, 0.0352], ["Ca", 0.7944, 0.7417, 0.37], ["Ti", 0.0119, 0.3205, 0.8109], ["Ti", 0.2576, 0.9335, 0.3487], ["Ti", 0.8234, 0.0371, 0.416], ["O", 0.956, 0.4878, 0.5046], ["O", 0.8275, 0.5665, 0.2906], ["O", 0.7546, 0.4288, 0.6557], ["O", 0.4789, 0.8484, 0.8825], ["O", 0.2608, 0.2502, 0.2535], ["O", 0.0217, 0.161, 0.8358], ["O", 0.9148, 0.6517, 0.7469], ["O", 0.0761, 0.9202, 0.8992], ["O", 0.327, 0.9475, 0.7528], ["Ti", 0.1797, 0.8726, 0.7885], ["Ca", 0.4277, 0.242, 0.1248], ["Ca", 0.5485, 0.1797, 0.6264], ["Ti", 0.5341, 0.9819, 0.176], ["O", 0.7357, 0.5753, 0.0644], ["O", 0.8917, 0.9944, 0.7561], ["O", 0.7149, 0.4126, 0.8977], ["O", 0.4384, 0.4109, 0.2332], ["O", 0.4992, 0.2837, 0.4551], ["O", 0.6741, 0.1169, 0.4776], ["Ca", 0.894, 0.8199, 0.6388], ["Ca", 0.1445, 0.6067, 0.7636], ["O", 0.1529, 0.5381, 0.2591], ["O", 0.0671, 0.3449, 0.1619], ["Ca", 0.5746, 0.9343, 0.4536], ["Ti", 0.7733, 0.3094, 0.9985], ["Ti", 0.6124, 0.0992, 0.9656], ["Ti", 0.575, 0.7182, 0.8434], ["O", 0.5075, 0.8232, 0.1206], ["O", 0.6732, 0.9968, 0.0708], ["O", 0.6658, 0.9499, 0.2771], ["O", 0.3185, 0.4352, 0.4071]]}, "run_times": ["r²SCAN and HSE06 on the channel's crystal in our DFT code (8 atoms): 8 s on 16 vCPUs (Intel Xeon).", "melt and quench of the insulator on the channel with PET-MAD, 10 runs (280 atoms): 1,020 to 1,749 s each on 16 vCPUs (AMD EPYC, Intel Xeon).", "r²SCAN relaxation of the stack in our DFT code, 10 runs (376 atoms): 242 to 512 s each on 16 vCPUs (Intel Xeon).", "melt, quench and vibrations of the glass with PET-MAD, on its energy's gradient, 6 runs (108 atoms): 2,943 to 4,393 s each on 4 vCPUs (AMD EPYC).", "r²SCAN relaxation of the glass in our DFT code, 6 runs (108 atoms): 282 to 635 s each on 16 vCPUs (AMD EPYC, Intel Xeon).", "levels of the glass in our DFT code, once with HSE06 and twice with dielectric-dependent PBE0, 6 runs (108 atoms): 294 to 841 s each on 16 vCPUs (AMD EPYC, Intel Xeon)."]}